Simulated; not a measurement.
{"formula": "BiMnO4", "space_group": "P2/c", "property": "Bader charges", "method": {"name": "r²SCAN+U (U = 1.7 eV on Mn), with Bader's analysis of the density", "program": "our DFT code", "known_error": "In our tests on over 100 crystals, our DFT code's and VASP's mean charges of an element differed by 0.01 e in the median, and by about 0.3 e at most, in perchlorates, where our DFT code's match a calculation with all the electrons."}, "notes": ["Sites are numbered by element in the order of the structure's list, and are given only where an element's atoms differ by 0.05 e or more.", "A Bader charge is not an oxidation state: in a salt it's usually smaller, and in an alloy it also counts how the atoms share the space.", "Our own script averages the atoms' charges, and gives any maximum of the density on a bond between two like atoms of a non-metal or metalloid to those atoms.", "The values leave out spin–orbit coupling.", "The remaining notes are on the crystal's structure and ground state.", "In our tests on oxides, the gap in r²SCAN with a U missed measured ones by 0.5 eV on average, and was about as often too wide as too narrow.", "r²SCAN+U can choose the wrong magnetic order, or give one to a crystal that really has none."], "caution": "The crystal's structure or ground state is in some doubt; see the notes after the results.", "values": {"mean_charges_e": {"Bi": 2.33, "Mn": 2.02, "O": -1.09}, "charges_of_unlike_sites_e": {"Bi1": 2.57, "Bi2": 2.08, "O1": -1.1, "O2": -1.1, "O3": -1.05, "O4": -1.1}, "mean_basin_volumes_Å3": {"Bi": 15.9, "Mn": 6.8, "O": 13.5}}, "structure": {"cell": {"a": 5.718, "b": 8.538, "c": 6.815, "beta": 112.69}, "sites": [["Bi", "2e", 0, 0.1255, 0.25], ["Bi", "2f", 0.5, 0.3696, 0.25], ["Mn", "2e", 0, 0.7554, 0.25], ["Mn", "2f", 0.5, 0.7788, 0.25], ["O", "4g", 0.1338, 0.2524, 0.0506], ["O", "4g", 0.2119, 0.0805, 0.7283], ["O", "4g", 0.2767, 0.3723, 0.7696], ["O", "4g", 0.3603, 0.2174, 0.4498]], "relaxed_in": "r²SCAN+U (U = 1.7 eV on Mn)", "starting_structure": "a calculated one from the Alexandria database"}, "ground_state": {"method": "r²SCAN+U", "program": "our DFT code", "energy_above_hull_meV_per_atom": 100, "magnetic_order": "antiferromagnetic"}, "notes_on_the_results": {"notes": ["The remaining notes are on the crystal's structure and ground state.", "The crystal's relaxation began in space group C2/c with 12 atoms in the primitive cell, and didn't keep that symmetry.", "The ground state's band edges weren't searched for again with spin–orbit coupling, so its gap with that may be too wide."]}, "run_times": {"this_property": ["Our DFT code, r²SCAN+U single point with Bader charges (48 atoms, 192 k-points, spin-polarised): 2.3 min on 32 vCPUs (AMD EPYC)."]}}